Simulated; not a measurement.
{"material": "amorphous Zr₇₉Nb₂₁", "nominal_atomic_percent": {"Nb": 21.0, "Zr": 79.0}, "how_its_cells_were_made": "The learned potential PET-MAD-S 1.6 cooled 6 melts of about 100 atoms (starting temperature 1800 to 2000 K) at 43 to 140 K/ps, with its pressure corrected to DFT's, to 45% of their starting temperature, and then to 300 K in a few ps. VASP, in r²SCAN at one k-point, without spin, then relaxed each glass's atoms and volume at 0 K. So fast a quench leaves more disorder than a real glass has, and the composition may really crystallise or unmix.", "cell": "Number 4 of 4. One cell's values scatter about the glass's.", "atoms_in_the_cell": {"Nb": 20, "Zr": 77}, "structure": {"method": "A learned potential's quench, relaxed in r²SCAN by VASP.", "cubic_cell_side_angstrom": 12.94, "positions_angstrom": {"Nb": [[12.28, 7.8, 6.14], [10.51, 5.13, 9.5], [6.43, 1.21, 11.63], [5.15, 8.27, 8.78], [12.86, 0.47, 2.99], [7.88, 6.73, 2.2], [3.81, 1.83, 12.64], [12.62, 5.49, 1.14], [8.55, 2.26, 0.13], [9.04, 9.96, 2.14], [1.7, 11.21, 10.23], [7.52, 8.72, 10.33], [3.29, 4.52, 12.01], [4.64, 5.82, 4.18], [12.58, 9.12, 10.94], [6.78, 11.46, 2.49], [11.21, 1.69, 5.58], [2.59, 5.26, 9.31], [2.3, 12.44, 5.17], [1.82, 10.41, 12.64]], "Zr": [[12.84, 6.71, 3.62], [1.72, 2.27, 10.5], [6.97, 1.0, 8.79], [0.37, 8.4, 0.91], [7.19, 6.1, 5.11], [12.47, 12.12, 5.58], [9.09, 0.09, 6.73], [9.82, 9.81, 12.01], [11.03, 6.84, 11.62], [1.6, 0.25, 8.02], [11.8, 11.2, 1.19], [12.63, 10.26, 8.29], [6.93, 0.8, 4.62], [6.15, 3.98, 12.77], [7.3, 10.82, 5.29], [6.0, 8.67, 3.41], [1.68, 10.96, 2.65], [2.75, 7.92, 3.78], [6.46, 10.98, 8.33], [10.12, 8.15, 9.03], [5.22, 6.5, 10.99], [0.47, 5.09, 11.23], [9.35, 0.58, 10.69], [2.26, 8.26, 8.5], [4.84, 5.77, 7.38], [5.31, 6.54, 1.19], [8.81, 12.39, 0.63], [9.73, 2.95, 8.06], [11.49, 2.67, 10.86], [11.46, 1.32, 0.55], [11.6, 0.51, 8.41], [4.94, 3.28, 9.83], [4.48, 11.33, 4.19], [7.62, 8.46, 7.25], [9.99, 5.47, 3.58], [1.55, 9.67, 5.84], [7.64, 5.96, 9.0], [3.07, 3.25, 7.35], [9.48, 11.01, 9.17], [2.38, 6.16, 1.36], [10.16, 4.44, 0.47], [9.26, 8.27, 4.5], [1.99, 4.44, 3.76], [12.16, 4.62, 5.86], [12.73, 6.77, 8.69], [3.47, 10.92, 7.94], [12.06, 3.27, 3.17], [8.96, 3.2, 5.25], [3.86, 9.09, 1.02], [4.1, 0.07, 10.16], [1.41, 0.16, 12.81], [6.13, 1.26, 1.73], [4.48, 11.95, 0.41], [9.36, 1.78, 2.71], [2.26, 7.61, 11.49], [10.24, 10.12, 6.44], [6.96, 9.04, 0.31], [9.87, 12.02, 3.87], [7.17, 3.92, 2.86], [11.96, 9.63, 3.68], [0.05, 3.57, 8.38], [4.61, 0.64, 6.8], [9.76, 6.1, 6.78], [4.17, 3.65, 1.99], [4.46, 9.81, 10.9], [2.95, 1.01, 2.72], [6.59, 3.45, 7.05], [8.1, 6.35, 12.12], [1.92, 6.11, 6.31], [8.13, 3.43, 10.49], [1.24, 3.05, 0.76], [10.46, 7.73, 1.47], [4.69, 2.9, 4.73], [12.02, 12.07, 11.08], [4.59, 8.69, 6.12], [6.98, 11.43, 11.31], [1.1, 2.01, 5.41]]}}, "density": {"method": "The volume that VASP's r²SCAN gave after the learned potential's quench.", "known_error": "Against 31 measured amorphous metals it was 3% high on average, and its root-mean-square error in a change was 9%.", "g_per_cm3": 6.81}, "resistivity": {"method": "Calculated by the Kubo–Greenwood formula, in r²SCAN without spin, by our plane-wave PAW DFT code, at 500 eV on a shifted 3×3×3 mesh. The formula's delta function is broadened to a half-width of 0.1 eV at 1/e of its height. The conductivity is averaged over the axes. The structure is VASP's relaxed one, with no thermal motion, so the temperature enters only by the Fermi function. Spin–orbit coupling, localisation beyond the cell, and a real sample's impurities, voids and surfaces are left out.", "known_error": "It narrowly missed our bar on 93 measured amorphous metals with under 40% of Mn, Fe and Co. It was about 10% low on average, and the root-mean-square error of the logarithm was 26% (32% among films), against 53% for one constant. By a split made afterwards, the 71 that are based on transition metals give 21% against 28%, with 83% of clearly different pairs in the right order, where our bar is 85%. All ten that measure over 300 µΩ cm came out at 0.4 to 0.7 of that. Only one of the 93 held nitrogen, and none was a boride or phosphide of an early transition metal.", "at_300_k_microohm_cm": 138.0, "at_other_broadenings_microohm_cm": {"0.05 eV": 142.0, "0.2 eV": 136.0, "0.4 eV": 132.0}, "notes_on_the_results": {"cautions": ["Among the checked alloys that were calculated at 100 to 200 µΩ cm, one constant did as well as this method (22%), so a small difference from another such alloy may not be real."]}}, "density_of_states": {"method": "Our sums over the same levels, in r²SCAN without spin, by our plane-wave PAW DFT code, each broadened by exp(−x²/s²) with s = 0.15 eV, and counting both spins.", "known_error": "It wasn't checked against measurements. A measured Sommerfeld coefficient is larger than the bare one, by the electrons' coupling to vibrations and spins.", "at_the_fermi_level_per_ev_and_atom": 1.1}, "run_times": ["r²SCAN ground state and Kubo–Greenwood sums in our DFT code (97 atoms): 395 s on 16 vCPUs (AMD EPYC)."]}